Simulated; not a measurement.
{"formula": "Pd6Cu2Ag", "space_group": "Fmmm", "property": "relaxed structure and formation energy", "method": {"name": "r²SCAN", "program": "dft", "known_error": "On alloys and other crystals with few anions or none in our tests, it missed measured formation enthalpies by 0.05 eV per atom and volumes by 1.5% on average. Its competing phases and elements may have used any of our builds. Put on one zero, their energies agreed within 0.13 meV per atom in nine of ten, but about one magnetic run in fifty ended in another state."}, "notes": ["A learned potential took the relaxation's first steps, and DFT finished it. No distortion of lower symmetry was looked for, except any that an order of spins or orbitals brings, so the crystal may be unstable against one.", "The hull is built from a list of measured and predicted phases of these elements, in the same method. Most of those were relaxed by a learned potential and then loosely by DFT, which in a few left the potential's cell as it was.", "In our tests the cohesive energies of 22 transition metals missed by 0.4 eV per atom on average, and a compound carries its elements' errors in proportion.", "The states at the Fermi level are averaged over about 0.1 eV.", "A label such as Pd1 counts that element's sites, in the structure's order.", "The formation energy is relative to fcc Pd (ferromagnetic in r²SCAN, unlike the real metal; the moments lower that metal by about 10 meV per Pd atom), fcc Cu and fcc Ag.", "Our list of phases has no other structure of this formula, so none was compared."], "structure": {"cell": {"a": 3.856, "b": 11.634, "c": 11.601}, "sites": [["Pd", "8i", 0, 0, 0.334], ["Pd", "16m", 0, 0.1692, 0.1618], ["Cu", "8h", 0, 0.3296, 0], ["Ag", "4a", 0, 0, 0]], "relaxed_in": "r²SCAN", "before_relaxation": {"source": "a calculated one from the Alexandria database", "space_group": "Fmmm", "cell": {"a": 3.909, "b": 11.747, "c": 11.759}, "sites": [["Pd", "8i", 0, 0, 0.3335], ["Pd", "16m", 0, 0.1693, 0.1623], ["Cu", "8h", 0, 0.3299, 0], ["Ag", "4a", 0, 0, 0]]}}, "values": {"formation_energy_eV_per_atom": -0.043, "energy_above_hull_meV_per_atom": 29, "cohesive_energy_eV_per_atom": 3.96, "band_gap_eV": 0.0, "states_at_fermi_level_per_eV_per_atom": 0.83, "unenhanced_sommerfeld_coefficient_mJ_per_K2_per_mol_of_atoms": 1.95, "density_g_per_cm3": 11.15, "volume_Å3_per_atom": 14.46, "magnetic_order": "none", "dimensions_of_bonding": 3, "is_polar": false, "nearest_neighbours_Å": {"Pd–Cu": 2.65, "Pd–Ag": 2.72}, "neighbours": {"Pd1": "2 Ag at 2.73 Å, 8 Pd (2 at 2.74, 4 at 2.76 and 2 at 2.80 Å) and 2 Cu at 2.76 Å [cuboctahedron]", "Pd2": "3 Cu (1 at 2.65 and 2 at 2.69 Å), 8 Pd at 2.69 to 2.81 Å and 1 Ag at 2.72 Å [cuboctahedron]", "Cu": "8 Pd (2 at 2.65, 4 at 2.69 and 2 at 2.76 Å), 2 Cu at 2.67 Å and 2 Ag at 2.77 Å [cuboctahedron]", "Ag": "8 Pd (4 at 2.72 and 4 at 2.73 Å) and 4 Cu at 2.77 Å [cuboctahedron]"}, "shortest_distances_of_other_pairs_Å": {"Ag–Ag": 3.86}, "lowest_mixture_of_other_formulas": [{"formula": "PdCu", "space_group": "Pm-3m", "share_of_atoms": 0.444, "formation_energy_eV_per_atom": -0.124, "structure_is_from": "the Materials Project"}, {"formula": "Pd", "share_of_atoms": 0.333}, {"formula": "PdAg", "space_group": "R-3m", "share_of_atoms": 0.222, "formation_energy_eV_per_atom": -0.076, "structure_is_from": "the Materials Project"}], "energy_above_that_mixture_meV_per_atom": 29}, "notes_on_the_results": {"notes": ["No lower state came from starting with parallel or opposed spins."]}, "run_times": {"relaxation_and_ground_state": ["The learned potential PET-MAD, first guess at the structure, which DFT may not use (9 atoms): 17 s on 4 vCPUs (AMD EPYC).", "r²SCAN single point, 10 runs (9 atoms): from 13 s (324 k-points, light settings) to 32 s (324 k-points, spin-polarised, light settings) on 4 vCPUs (AMD EPYC), summing to 3.6 min.", "r²SCAN single point, 2 runs (spin-polarised, light settings): 10 s (9 atoms, 324 k-points) and 12 s (18 atoms, 162 k-points) on 16 vCPUs (AMD EPYC).", "r²SCAN relaxation (9 atoms, 375 k-points, 6 steps): 15 s on 16 vCPUs (AMD EPYC).", "r²SCAN single point with band energies (9 atoms, 375 k-points, bands at 259 k-points): 12 s on 16 vCPUs (AMD EPYC).", "Together these used 28 vCPU-minutes."]}}